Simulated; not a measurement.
{"formula": "K2C3O5N4", "space_group": "P2_1/c", "property": "effective masses", "method": {"name": "r²SCAN without spin–orbit coupling or phonons, as the bare bands' conductivity masses, averaged over each edge's carriers at 300 K", "program": "The DFT code and BoltzTraP2 26.3.1"}, "notes": ["A carrier's mass is the harmonic mean over directions.", "The distance to the next band is the least at one k-point, among the states within 0.1 eV of the edge.", "Coordinates of k are in the reciprocal axes of the conventional cell.", "The remaining notes are on the crystal's structure and ground state.", "The gap in r²SCAN is typically 20 to 30% too narrow, by our tests."], "caution": "Some of these results are doubtful; see the notes after them.", "structure": {"cell": {"a": 4.278, "b": 26.117, "c": 6.99, "beta": 107.77}, "sites": [["K", "4e", 0.1266, 0.2058, 0.0202], ["K", "4e", 0.1641, 0.5312, 0.7622], ["C", "4e", 0.0969, 0.1011, 0.4367], ["C", "4e", 0.1955, 0.1519, 0.5133], ["C", "4e", 0.2085, 0.6144, 0.2134], ["O", "4e", 0.2304, 0.0586, 0.489], ["O", "4e", 0.3053, 0.0987, 0.0456], ["O", "4e", 0.3169, 0.6334, 0.7544], ["O", "4e", 0.364, 0.535, 0.3339], ["O", "4e", 0.4891, 0.2108, 0.7363], ["N", "4e", 0.0244, 0.6884, 0.0836], ["N", "4e", 0.2657, 0.6659, 0.2206], ["N", "4e", 0.4307, 0.5819, 0.3392], ["N", "4e", 0.4651, 0.1656, 0.6695]], "relaxed_in": "r²SCAN", "starting_structure": "a measured one from the Crystallography Open Database"}, "values": {"electron_mass_mₑ": 6.3, "electron_masses_by_direction_mₑ": {"at 20° from the normal to the bc plane": 2.5, "at 20° from c": 18, "along b": 47}, "electron_density_of_states_mass_mₑ": 9.4, "effective_density_of_conduction_states_at_300_K_per_cm3": 7.2e+20, "conduction_bottom_at": "near k = (0.49, 0, −0.42)", "distance_to_the_next_conduction_band_eV": 0.0, "hole_mass_mₑ": 4.2, "hole_masses_by_direction_mₑ": {"at 3° from a": 1.6, "along b": 23, "at 3° from the normal to the ab plane": 34}, "hole_density_of_states_mass_mₑ": 7.3, "effective_density_of_valence_states_at_300_K_per_cm3": 4.9e+20, "valence_top_at": "near k = (0.49, 0, −0.42)", "distance_to_the_next_valence_band_eV": 0.0}, "ground_state": {"method": "r²SCAN", "program": "dft", "energy_above_hull_meV_per_atom": 609, "magnetic_order": "none"}, "notes_on_the_results": {"on_the_method": {"known_error": "We have no test on bands as narrow as its electrons' and holes', whose masses depend strongly on the functional, and whose real carriers often hop as small polarons."}}, "run_times": {"this_property": ["r²SCAN single point with band energies, 6 runs (56 atoms, 21 k-points): from 12 s (bands at 2 k-points) to 1.8 min (bands at 320 k-points) on 16 vCPUs (AMD EPYC), summing to 6.0 min.", "BoltzTraP2, band interpolation and Boltzmann transport (56 atoms, 12 bands, 224 irreducible k-points): 5 s on 4 vCPUs (AMD EPYC).", "Together these used 96 vCPU-minutes."]}}